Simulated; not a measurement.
{"material": "Ni(111) on ZrO₂(001) (baddeleyite structure)", "family": "metal films on oxides and halides", "design": {"metal": "Ni(111)", "substrate": "ZrO2(001)"}, "interface": "Ni(111) on ZrO₂(001) (baddeleyite structure)", "metal_structure": "fcc", "model": "A clean film on a clean face, at 0 K. It is strained to a common cell with at least six of its atoms to a layer, and never to a smaller one or a multiple of that, even where the two lattices match, so it usually meets the face at many different sites. The work of adhesion is the work to part them, or twice the metal's surface energy if that is less. The contact angle follows from it by the Young–Dupré equation.", "method": "r²SCAN+rVV10 with PAW at 450 eV, in the DFT code. The learned potential PET-MAD searched for the face's reconstruction and the film's placing, and DFT relaxed the lowest that it found, with the ceramic's lower half held and the film's outer layers rigid. There is no dipole correction. Each material's crystal and surface energy, and an insulator's band edges, were calculated once beforehand, and aren't among this design's timed runs.", "check_against_measurements": {"summary": "The work of adhesion was compared with published wetting, mostly read at second hand (Harding 1970, Ogino 1973, Li 1992, Gladkikh 2015, and others). Nearly all is of liquid drops, whose works were divided by 0.78, the median ratio of the liquids' measured tensions to the calculated surface energies. On 46 pairs, changes were 0.73 J/m² off, against 0.84 for predicting none, but changes of substrate alone were no better than predicting none, and Fe, Co and Ni on silica came out about 1 J/m² too low. So the least change is supported only for a change of metal. A single contact angle, fitted to all pairs, does better, at 0.60. Pairs that reacted in the laboratory were left out, though some are allowed here, such as Ti on MgO. The angle was not scored, and the height and the barrier are unchecked. Three pairs that were found later, on Y₂O₃ and BaTiO₃, were missed by 0.4 to 0.6 J/m², and leave those figures nearly as they are. Only 16 of the listed crystals were compared, so the rest are unchecked, as are films of Sb, Bi and compounds.", "properties": {"work of adhesion": {"bar": "missed, with an error in a change of 0.73 J/m² where at most 0.45 was allowed, and 73% of signs right where 80% were needed", "least_change_taken_as_resolved": "0.8 J/m²"}}, "failed": {"a work of adhesion's change between two substrates": "an error in a change of 0.68 J/m², against a bar of 0.45 and 0.60 for predicting no change"}}, "warnings": ["The pair was screened for reactions by a potential with no spin, which can miss this metal's."], "work_of_adhesion_J_per_m2": 1.64, "work_to_part_J_per_m2": 1.64, "work_to_part_before_sides_relax_J_per_m2": 2.14, "work_to_part_by_PET_MAD_J_per_m2": 1.38, "given_back_as_sides_relax_J_per_m2": {"film": 0.11, "ceramic": 0.4}, "contact_angle_degrees": 110, "metal_surface_energy_J_per_m2": 2.47, "ceramic_surface_energy_mean_of_both_faces_J_per_m2": 1.85, "first_layer_above_highest_ceramic_atom_angstrom": 1.39, "first_layer_to_nearest_ceramic_atom": {"Ni–O": {"least_angstrom": 1.93, "mean_angstrom": 2.24, "film_atoms": 15, "film_atoms_near_the_least": 11, "near_means_within_angstrom": 0.35}, "Ni–Zr": {"least_angstrom": 2.58, "mean_angstrom": 2.96, "film_atoms": 15, "film_atoms_near_the_least": 7, "near_means_within_angstrom": 0.35}}, "in_the_top_angstrom_of_a_cell_of_the_bare_face": "2 O and 1 Zr", "area_angstrom2": 80.5, "film_principal_strains": [0.038, -0.0059], "angle_as_laid_between_film_shortest_in_plane_bond_and_face_shortest_repeat_degrees": 16.2, "k_mesh": [4, 3, 1], "electron_barrier_with_HSE06_edges_eV": 1.43, "ceramic_HSE06_gap_on_its_mesh_eV": 5.23, "barrier_range_over_the_middle_atoms_eV": 0.48, "barrier_definition": "The bulk's HSE06 conduction edge, lined up on the electrostatic potential at the slab's middle atoms, less the slab's r²SCAN+rVV10 Fermi level. The range is the span of those atoms' line-ups. That span is between single sites of a thin, relaxed slab, and isn't the mean's error. In 173 test designs the innermost atoms alone moved the mean by at most about 0.25 eV.", "bulk_HSE06_and_r2SCAN_edges_seconds_on_16_CPUs": 103, "crystals": ["ZrO₂ is indexed in P21/c, with a = 5.131 Å, b = 5.232 Å, c = 5.290 Å, β = 99.2°, as DFT relaxed it."], "structure_relaxed_by_PET_MAD": {"cell_angstrom": [[5.131, 5.232, 0.0], [-10.261, 5.232, 0.0], [0.0, 0.0, 28.478]], "elements": ["O", "O", "O", "O", "O", "O", "Zr", "Zr", "Zr", "Zr", "Zr", "Zr", "O", "O", "O", "O", "O", "O", "O", "O", "O", "O", "O", "O", "Zr", "Zr", "Zr", "Zr", "Zr", "Zr", "O", "O", "O", "O", "O", "O", "O", "O", "O", "O", "O", "O", "Zr", "Zr", "Zr", "Zr", "Zr", "Zr", "O", "O", "O", "O", "O", "O", "O", "O", "O", "O", "O", "O", "Zr", "Zr", "Zr", "Zr", "Zr", "Zr", "O", "O", "O", "O", "O", "O", "Ni", "Ni", "Ni", "Ni", "Ni", "Ni", "Ni", "Ni", "Ni", "Ni", "Ni", "Ni", "Ni", "Ni", "Ni", "Ni", "Ni", "Ni", "Ni", "Ni", "Ni", "Ni", "Ni", "Ni", "Ni", "Ni", "Ni", "Ni", "Ni", "Ni", "Ni", "Ni", "Ni", "Ni", "Ni", "Ni", "Ni", "Ni", "Ni", "Ni", "Ni", "Ni", "Ni", "Ni", "Ni", "Ni", "Ni", "Ni", "Ni", "Ni", "Ni", "Ni", "Ni", "Ni", "Ni", "Ni", "Ni", "Ni", "Ni", "Ni"], "positions_angstrom": [[-3.629, 6.755, 5.5], [-8.759, 6.755, 5.5], [1.502, 6.755, 5.5], [-6.431, 4.196, 5.853], [3.831, 4.196, 5.853], [-1.3, 4.196, 5.853], [-4.851, 5.473, 6.418], [-9.981, 5.473, 6.418], [0.28, 5.473, 6.418], [-2.474, 8.018, 6.655], [2.656, 2.786, 6.655], [-2.474, 2.786, 6.655], [-0.965, 6.784, 7.164], [-6.096, 6.784, 7.164], [-0.965, 1.551, 7.164], [-4.058, 9.145, 7.59], [1.073, 3.913, 7.59], [-4.058, 3.913, 7.59], [-3.7, 6.456, 8.071], [-8.831, 6.456, 8.071], [1.43, 6.456, 8.071], [-6.849, 3.55, 8.598], [3.413, 3.55, 8.598], [-1.718, 3.55, 8.598], [-0.045, 7.626, 9.004], [-5.176, 7.626, 9.004], [-0.045, 2.394, 9.004], [-8.047, 4.996, 9.369], [2.214, 4.996, 9.369], [-2.917, 4.996, 9.369], [-1.259, 6.177, 9.763], [-6.39, 6.177, 9.763], [-1.259, 0.945, 9.763], [-4.507, 9.114, 10.402], [0.624, 3.881, 10.402], [-4.507, 3.881, 10.402], [-4.051, 6.566, 10.729], [1.089, 1.335, 10.733], [1.084, 6.561, 10.711], [-7.279, 4.309, 11.289], [2.991, 4.277, 11.264], [-2.143, 4.28, 11.261], [-0.486, 5.458, 11.646], [-5.627, 5.485, 11.672], [4.652, 5.451, 11.646], [-3.364, 8.078, 12.027], [1.766, 2.85, 12.049], [-3.385, 2.852, 12.028], [-1.684, 6.918, 12.429], [-6.79, 6.943, 12.476], [-1.695, 1.642, 12.441], [-4.844, 9.231, 12.988], [0.213, 3.972, 13.026], [-4.9, 4.014, 13.032], [-4.406, 6.608, 13.469], [0.694, 1.349, 13.461], [0.658, 6.547, 13.386], [-2.5, 8.836, 13.944], [2.629, 3.677, 13.895], [-2.506, 3.616, 13.846], [-0.926, 7.64, 14.321], [-5.96, 7.836, 14.34], [-0.974, 2.404, 14.308], [-8.695, 5.131, 14.673], [1.358, 5.019, 14.632], [-3.668, 5.054, 14.646], [-1.809, 5.932, 15.004], [-6.981, 6.25, 15.099], [2.899, 6.273, 15.111], [-4.774, 3.481, 15.625], [-5.286, 9.514, 15.506], [0.25, 3.468, 15.689], [-4.791, 8.495, 17.01], [-3.105, 10.268, 17.207], [-5.453, 10.911, 17.004], [-7.81, 11.671, 16.946], [-10.255, 12.433, 17.01], [-2.439, 7.902, 17.076], [-1.464, 11.987, 16.89], [-3.823, 12.738, 16.984], [-6.219, 13.491, 17.068], [-8.567, 14.17, 17.079], [-0.716, 9.598, 17.024], [-7.247, 9.217, 17.146], [-9.626, 10.028, 17.103], [-6.922, 16.028, 16.888], [0.954, 11.401, 17.055], [-3.853, 7.54, 19.022], [-2.099, 9.247, 19.055], [-4.548, 9.946, 19.059], [-6.933, 10.663, 19.025], [-9.295, 11.375, 18.98], [-11.69, 12.057, 18.995], [-0.453, 11.021, 18.991], [-2.847, 11.758, 19.004], [-5.225, 12.37, 18.984], [-7.587, 13.108, 18.983], [-9.989, 13.814, 19.051], [-6.234, 8.172, 19.001], [-3.523, 14.146, 19.04], [-5.936, 14.893, 19.024], [-8.28, 15.573, 18.995], [-2.864, 6.49, 20.977], [-1.153, 8.234, 20.977], [-3.548, 8.932, 20.977], [-5.942, 9.629, 20.977], [-8.336, 10.327, 20.977], [-10.73, 11.025, 20.977], [0.557, 9.978, 20.977], [-1.837, 10.676, 20.977], [-4.232, 11.374, 20.977], [-6.626, 12.071, 20.977], [-9.02, 12.769, 20.977], [-0.127, 12.42, 20.977], [-2.521, 13.118, 20.977], [-4.916, 13.815, 20.977], [-7.31, 14.513, 20.977], [-4.916, 8.583, 22.978], [-3.206, 10.327, 22.978], [-5.6, 11.025, 22.978], [-7.994, 11.722, 22.978], [-10.388, 12.42, 22.978], [-2.521, 7.885, 22.978], [-1.495, 12.071, 22.978], [-3.89, 12.769, 22.978], [-6.284, 13.466, 22.978], [-8.678, 14.164, 22.978], [-0.811, 9.629, 22.978], [-7.31, 9.281, 22.978], [-9.704, 9.978, 22.978], [-6.968, 15.908, 22.978], [0.899, 11.374, 22.978]]}, "structure_relaxed_by_DFT": {"cell_angstrom": [[5.131, 5.232, 0.0], [-10.261, 5.232, 0.0], [0.0, 0.0, 28.478]], "elements": ["O", "O", "O", "O", "O", "O", "Zr", "Zr", "Zr", "Zr", "Zr", "Zr", "O", "O", "O", "O", "O", "O", "O", "O", "O", "O", "O", "O", "Zr", "Zr", "Zr", "Zr", "Zr", "Zr", "O", "O", "O", "O", "O", "O", "O", "O", "O", "O", "O", "O", "Zr", "Zr", "Zr", "Zr", "Zr", "Zr", "O", "O", "O", "O", "O", "O", "O", "O", "O", "O", "O", "O", "Zr", "Zr", "Zr", "Zr", "Zr", "Zr", "O", "O", "O", "O", "O", "O", "Ni", "Ni", "Ni", "Ni", "Ni", "Ni", "Ni", "Ni", "Ni", "Ni", "Ni", "Ni", "Ni", "Ni", "Ni", "Ni", "Ni", "Ni", "Ni", "Ni", "Ni", "Ni", "Ni", "Ni", "Ni", "Ni", "Ni", "Ni", "Ni", "Ni", "Ni", "Ni", "Ni", "Ni", "Ni", "Ni", "Ni", "Ni", "Ni", "Ni", "Ni", "Ni", "Ni", "Ni", "Ni", "Ni", "Ni", "Ni", "Ni", "Ni", "Ni", "Ni", "Ni", "Ni", "Ni", "Ni", "Ni", "Ni", "Ni", "Ni"], "positions_angstrom": [[-3.629, 6.755, 5.5], [-8.759, 6.755, 5.5], [1.502, 6.755, 5.5], [-6.431, 4.196, 5.853], [3.831, 4.196, 5.853], [-1.3, 4.196, 5.853], [-4.851, 5.473, 6.418], [-9.981, 5.473, 6.418], [0.28, 5.473, 6.418], [-2.474, 8.018, 6.655], [2.656, 2.786, 6.655], [-2.474, 2.786, 6.655], [-0.965, 6.784, 7.164], [-6.096, 6.784, 7.164], [-0.965, 1.551, 7.164], [-4.058, 9.145, 7.59], [1.073, 3.913, 7.59], [-4.058, 3.913, 7.59], [-3.7, 6.456, 8.071], [-8.831, 6.456, 8.071], [1.43, 6.456, 8.071], [-6.849, 3.55, 8.598], [3.413, 3.55, 8.598], [-1.718, 3.55, 8.598], [-0.045, 7.626, 9.004], [-5.176, 7.626, 9.004], [-0.045, 2.394, 9.004], [-8.047, 4.996, 9.369], [2.214, 4.996, 9.369], [-2.917, 4.996, 9.369], [-1.259, 6.177, 9.763], [-6.39, 6.177, 9.763], [-1.259, 0.945, 9.763], [-4.507, 9.114, 10.402], [0.624, 3.881, 10.402], [-4.507, 3.881, 10.402], [-4.052, 6.57, 10.702], [1.083, 1.336, 10.707], [1.078, 6.565, 10.688], [-7.282, 4.32, 11.276], [2.987, 4.285, 11.25], [-2.15, 4.289, 11.252], [-0.493, 5.466, 11.655], [-5.625, 5.491, 11.679], [4.648, 5.458, 11.654], [-3.363, 8.082, 12.025], [1.76, 2.852, 12.046], [-3.39, 2.852, 12.036], [-1.683, 6.942, 12.388], [-6.792, 6.963, 12.422], [-1.705, 1.651, 12.408], [-4.852, 9.238, 12.972], [0.199, 3.98, 13.003], [-4.914, 4.023, 13.02], [-4.414, 6.609, 13.437], [0.678, 1.345, 13.432], [0.653, 6.558, 13.362], [-2.516, 8.83, 13.926], [2.613, 3.67, 13.876], [-2.521, 3.602, 13.842], [-0.936, 7.649, 14.316], [-5.972, 7.842, 14.316], [-0.984, 2.399, 14.305], [-8.704, 5.127, 14.661], [1.342, 5.016, 14.609], [-3.661, 5.064, 14.638], [-1.803, 5.918, 14.93], [-7.006, 6.263, 15.025], [2.88, 6.254, 15.058], [-4.759, 3.458, 15.588], [-5.333, 9.518, 15.482], [0.244, 3.467, 15.646], [-4.779, 8.477, 17.012], [-3.08, 10.259, 17.196], [-5.434, 10.933, 16.999], [-7.812, 11.686, 16.956], [-10.222, 12.421, 17.039], [-2.434, 7.889, 17.11], [-1.439, 11.964, 16.888], [-3.801, 12.72, 17.0], [-6.2, 13.485, 17.089], [-8.542, 14.161, 17.087], [-0.702, 9.568, 17.037], [-7.21, 9.207, 17.094], [-9.595, 10.03, 17.111], [-6.893, 16.002, 16.889], [0.991, 11.38, 17.08], [-3.832, 7.534, 19.047], [-2.082, 9.254, 19.064], [-4.518, 9.95, 19.061], [-6.896, 10.654, 19.02], [-9.278, 11.36, 19.001], [-11.668, 12.06, 19.01], [-0.425, 11.021, 19.0], [-2.824, 11.741, 19.014], [-5.197, 12.377, 19.005], [-7.559, 13.109, 19.008], [-9.965, 13.809, 19.075], [-6.215, 8.189, 19.007], [-3.464, 14.14, 19.03], [-5.893, 14.879, 19.043], [-8.256, 15.564, 19.01], [-2.833, 6.49, 21.006], [-1.123, 8.234, 21.006], [-3.517, 8.932, 21.006], [-5.911, 9.63, 21.006], [-8.306, 10.327, 21.006], [-10.7, 11.025, 21.006], [0.588, 9.978, 21.006], [-1.807, 10.676, 21.006], [-4.201, 11.374, 21.006], [-6.595, 12.071, 21.006], [-8.99, 12.769, 21.006], [-0.096, 12.42, 21.006], [-2.491, 13.118, 21.006], [-4.885, 13.815, 21.006], [-7.28, 14.513, 21.006], [-4.885, 8.583, 23.008], [-3.175, 10.327, 23.008], [-5.569, 11.025, 23.008], [-7.964, 11.722, 23.008], [-10.358, 12.42, 23.008], [-2.491, 7.885, 23.008], [-1.465, 12.071, 23.008], [-3.859, 12.769, 23.008], [-6.253, 13.467, 23.008], [-8.648, 14.164, 23.008], [-0.781, 9.63, 23.008], [-7.279, 9.281, 23.008], [-9.674, 9.978, 23.008], [-6.937, 15.908, 23.008], [0.93, 11.374, 23.008]]}, "run_times": ["search of a film's placings with PET-MAD (132 atoms): 178 s on 16 vCPUs (AMD EPYC).", "r²SCAN+rVV10 relaxation of a slab (132 atoms): 2,059 s on 60 vCPUs (Intel Xeon).", "r²SCAN+rVV10 relaxation of a slab, 4 runs (60 to 72 atoms): 46 to 702 s each on 16 vCPUs (AMD EPYC).", "r²SCAN+rVV10 levels of a slab (132 atoms): 221 s on 60 vCPUs (AMD EPYC)."]}